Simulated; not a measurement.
{"formula": "Au2InGa", "space_group": "P2_1/m", "property": "surface energy and work function", "of": {"face": "(0 0 1)", "terminations": ["half a plane of Ga, with Au at 1.10 Å beneath it as cut", "half a plane of Ga, with In at 1.09 Å beneath it as cut"]}, "method": {"name": "r²SCAN on a slab", "program": "dft", "known_error": "In our r²SCAN tests, work functions were 0.2 eV too low on average and up to 0.7 (37 faces of 16 crystals), and five elements' mean surface energies within 21% of measurement; compounds' are untested."}, "notes": ["The surface stress is rough: in our test on one face of a metal, it went from 0.8 to 1.9 N/m with the mesh and the thickness.", "The cut leaves half of one plane on each side, and a face that ends in a whole plane can have very different values.", "The cut breaks 13.4 Au–In (2.94 to 2.98 Å), 11.1 Au–Ga (2.59 to 2.66 Å), 4.5 Au–Au (3.19 Å), 4.5 Ga–Ga (3.21 Å) and 4.5 In–Ga (3.40 Å) bonds per nm², for the two new faces together.", "The slab's two sides differ, so its energy and stress are their means, and any pair of numbers is in the order of the terminations.", "The slab is bare and stoichiometric. A learned potential (PET-OMat) chose its cut and starting positions, from which r²SCAN relaxed it, with its middle held. A reconstruction may have been missed, and no other thickness was tried.", "The values leave out spin–orbit coupling."], "structure": {"cell": {"a": 5.767, "b": 3.894, "c": 7.407, "beta": 109.3}, "sites": [["Au", "2e", 0.186, 0.25, 0.0093], ["Au", "2e", 0.197, 0.25, 0.5809], ["In", "2e", 0.7199, 0.25, 0.6775], ["Ga", "2e", 0.6594, 0.25, 0.1669]], "relaxed_in": "r²SCAN", "starting_structure": "a calculated one from the Alexandria database", "slab": {"atoms": 32, "thickness_A": 14.0, "surface_cell": {"a": 6.96, "b": 6.96, "gamma": 68.0}}}, "values": {"mean_surface_energy_J_per_m2": 0.79, "work_function_eV": [4.56, 4.28], "mean_tensile_surface_stress_averaged_over_directions_N_per_m": 0.8, "outer_atoms_move_out_from_slab_middle_A": [{"Ga": -0.53}, {"Ga": -0.37}]}, "ground_state": {"method": "r²SCAN", "program": "dft", "energy_above_hull_meV_per_atom": 18, "magnetic_order": "none"}, "notes_on_the_results": {"notes": ["Relaxing forms new Au–Ga bonds of 2.65 Å in place of severed ones.", "Another cut of this face gives 0.75 J/m², as the mean of its two sides."]}, "run_times": {"this_property": ["The learned potential PET-OMat, first guess at the structure, which DFT may not use (8 atoms): 8 s on 4 vCPUs (Intel Xeon).", "The learned potential PET-OMat, screening and relaxations of candidate slabs, 4 runs (at most 112 atoms): from 37 s (1 face) to 5.0 min (15 faces) on 16 vCPUs, summing to 7.6 min.", "r²SCAN relaxation in a fixed cell, 6 runs (cell with vacuum): from 18 s (16 atoms, 70 k-points, 4 steps) to 2.1 min (32 atoms, 36 k-points, 6 steps) on 16 vCPUs, summing to 4.6 min.", "r²SCAN single point, 10 runs: from 11 s (8 atoms, 1,274 k-points) to 77 s (24 atoms, 112 k-points, cell with vacuum) on 16 vCPUs, summing to 5.5 min.", "Together these used 4.7 vCPU-hours.", "These runs were for 6 cuts of its faces together."]}}